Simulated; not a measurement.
{"formula": "AgCd2AlSe4", "space_group": "I-42m", "property": "pair of antisites", "of": {"defect": "Ag and Cd on each other's sites", "charge": 0}, "method": {"name": "r²SCAN+rVV10 supercell, relaxed in a fixed cell", "program": "dft", "known_error": "It wasn't checked against measurement; in our tests larger cells changed it by up to 0.52 eV, and may change it by more where the two atoms aren't neighbours or leave their sites."}, "notes": ["Two nearby atoms of unlike elements, from among Ag, Al and Cd, were exchanged in a supercell of 64 atoms that repeats every 12.1 Å, and all atoms were relaxed in the fixed cell.", "Only the neutral defect was calculated, though in a crystal with a gap a charged one may cost less.", "The remaining notes are on the crystal's structure and ground state.", "r²SCAN+rVV10 puts Cu's and Ag's filled d levels too high, so such a compound's gap is typically 0.6 to 1.1 eV too narrow, and can close."], "structure": {"cell": {"a": 6.048, "c": 11.497}, "sites": [["Ag", "2a", 0, 0, 0], ["Cd", "4d", 0, 0.5, 0.25], ["Al", "2b", 0, 0, 0.5], ["Se", "8i", 0.2317, 0.2317, 0.3836]], "relaxed_in": "r²SCAN+rVV10", "starting_structure": "a calculated one, made by putting other elements into a structure from the Materials Project or the Crystallography Open Database and relaxing it with the learned potential PET-OMat"}, "values": {"energy_to_exchange_two_nearby_atoms_eV": 0.32}, "ground_state": {"method": "r²SCAN+rVV10", "program": "dft", "energy_above_hull_meV_per_atom": 0, "magnetic_order": "none"}, "notes_on_the_results": {"notes": ["The cheapest pair is Ag–Cd (4.17 Å), whose exchange takes 0.32 eV.", "The mean distance to the atoms that were nearest to each site goes from 2.66 to 2.67 Å with Cd on Ag's site (4 Se) and from 2.64 to 2.62 Å with Ag on Cd's site (4 Se).", "The crystal's gap in r²SCAN+rVV10 is 1.29 eV, and the swap leaves no level deep in it, and no free electrons or holes. Its filled levels lie up to about 0.1 eV above the valence band.", "A learned potential (PET-OMat) gave DFT its first guesses, and found no other low minimum by pushing the atoms around this pair, leaving aside any in which it goes back. Also relaxed: Al–Cd (4.17 Å), 0.29 eV higher. A further pair was relaxed only with that potential, which puts Ag–Al (4.28 Å) higher, though it can misrank them."]}, "run_times": {"this_property": ["The learned potential PET-OMat, relaxations of a supercell with an antisite pair (64 atoms, 3 defect positions): 30 s on 16 vCPUs (AMD EPYC).", "r²SCAN+rVV10 relaxation in a fixed cell, 3 runs (64 atoms, 9 k-points): from 74 s (4 steps) to 1.7 min (5 steps) on 16 vCPUs (Intel Xeon), summing to 4.7 min.", "r²SCAN+rVV10 single point, 5 runs (64 atoms): from 70 s (16 k-points) to 2.6 min (9 k-points, spin-polarised) on 16 vCPUs, summing to 9.0 min.", "r²SCAN+rVV10 single point, 2 runs (8 atoms): 8 s (72 k-points) and 12 s (128 k-points) on 4 vCPUs (Intel Xeon 6975P-C).", "Together these used 3.8 vCPU-hours.", "Its runs, timed or not, include those on the perfect crystal."]}}